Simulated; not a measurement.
{"title": "H₂O breaking the Si–Si dimer bond of (*Si)₂(*SiH)SiH, with a second H₂O as the proton's relay, on Si(100)-(2×1), with one H on each dimer atom", "sort": "cleavage of a dimer bond", "process": "chemical etching, by neutral molecules or atoms in a vacuum, with no ions, light or solvent", "equation": "(*Si)₂(*SiH)SiH + H₂O(g) + H₂O(g) → (*Si)₂SiH(OH) + *SiH₂ + H₂O(g)", "notation": "A star marks an atom that is bound to the rest of the solid, a dot a dangling bond, and (g) one molecule or atom in the gas.", "surface": "Si(100)-(2×1), with one H on each dimer atom.", "molecules": ["H₂O, water"], "series": [{"series": "A molecule breaks one of a surface atom's bonds (the proton's relay: H₂O; the surface: Si(100)-(2×1), with one H on each dimer atom; the site: 1; the bond: to *SiH (a dimer bond); the atom's end groups: H; the atom's bonds to the solid: 3)", "what_changes": "the etchant", "here": "H₂O"}, {"series": "A molecule breaks one of a surface atom's bonds (the etchant: H₂O; the surface: Si(100)-(2×1), with one H on each dimer atom; the site: 1; the bond: to *SiH (a dimer bond); the atom's end groups: H; the atom's bonds to the solid: 3)", "what_changes": "the proton's relay", "here": "H₂O"}, {"series": "A molecule breaks one of a surface atom's bonds (the etchant: H₂O; the proton's relay: H₂O; the surface: Si(100)-(2×1), with one H on each dimer atom; the site: 1; the atom's end groups: H; the atom's bonds to the solid: 3; the kind of bond: one to the solid)", "what_changes": "the bond", "here": "to *SiH (a dimer bond)"}, {"series": "A molecule breaks one of a surface atom's bonds (the etchant: H₂O; the proton's relay: H₂O; the surface: Si(100)-(2×1), with one H on each dimer atom; the site: 1; the bond: to *SiH (a dimer bond); the atom's bonds to the solid: 3)", "what_changes": "the atom's end groups", "here": "H"}, {"series": "A molecule breaks one of a surface atom's bonds (the etchant: H₂O; the proton's relay: H₂O; the atom's end groups: H; the atom's bonds to the solid: 3; the kind of bond: one to the solid)", "what_changes": "the surface and its site, and where an atom has unlike bonds the one that breaks", "here": "Si(100)-(2×1), with one H on each dimer atom; site 1; (*Si)₂(*SiH)SiH; bond to *SiH (a dimer bond)"}], "method": {"slab": "The slab was cut from the bulk crystal, with 7 atomic layers and an H-capped back. The lowest 2 layers and their H are held. For this record DFT relaxed all but the 32 held atoms of the slab's 80 (Si₅₆H₂₄), in a periodic cell of 10.87 by 10.87 Å at 90° (1.18 nm²) that is 25 Å high.", "dft": "Plane-wave PAW DFT, with a cutoff of 540 eV (around which the plane waves fade out), a 2×2 mesh of k-points shifted from Γ by 0.5 and 0.5 of a step, Gaussian smearing of 0.01 eV and a dipole correction. Each gas is one molecule in a box, at the same cutoff. Structures were converged on r²SCAN+rVV10's own forces, to 0.03 eV/Å unless a doubt says otherwise, by our optimiser, in which a learned potential only chooses the next point. Each energy is then a single point with a search for lower electronic states, magnetic ones included. The values in HSE06-D3(BJ), rev-vdW-DF2, RPBE and ωB97M-V are such single points on r²SCAN+rVV10's structures, and not those methods' own minima or saddles. RPBE has no dispersion term, so can put a state that dispersion binds, as it does a large adsorbed molecule, far too high.", "search": "Paths were searched with the potential PET-MAD (PET-MAD-S 1.6, learned from r²SCAN without spin), with D3(BJ) added. From 1 choice of reacting atoms it relaxed 179 poses with the bonds half made, tried to climb from 26 of them to saddles, and drove the bonds from 16 other starts, and found 13 paths, repeats included. 4 of the lowest paths were then tried in DFT. The record gives one that runs downhill from the gas if there is one, and otherwise the lowest, preferring those without side reactions. Each saddle has a negative curvature in DFT, and was followed down on both sides. A lower path, or another reaction altogether, may exist. Any barrier between the gas and the path's start wasn't searched for in DFT. Beside those counts, a second search from 40 new starts, with another learned potential, offered DFT one further path. The lowest product was also sought by a second search, from new starts. DFT also relaxed an adsorbed form that an earlier search had met on this surface, for this step or another. That gave the adsorbed complex.", "clusters": "A value “on a cluster” is the slab's in ωB97M-V, plus the named method's less ωB97M-V's on H18O2Si9, which is cut from each structure around the reacting atoms, with H on its 12 cut bonds. A gas is its own cluster. Those runs are the DFT code's, all-electron and scalar-relativistic, with the functionals in x2c-TZVPPall with added diffuse functions, and with no counterpoise correction. CCSD(T) is on restricted Hartree–Fock orbitals, with a frozen core and frozen natural orbitals, in x2c-TZVPPall, and MP2 adds the step to x2c-QZVPPall with diffuse functions, without extrapolating. Whatever the cluster leaves out, such as most of a molecule's binding by dispersion, stays the hybrid's. As a test of the cut, the change from r²SCAN+rVV10 to ωB97M-V in the barrier differs by 0.02 eV between cluster and slab, or 2% of that value. The lowest product has a cluster of its own, around its reacting atoms and any other changed bonds, which is cut from the surface before the step too. No test of that cut is given.", "zero_point_terms": "They are harmonic, from the vibrations of 14 atoms at and around the reacting bonds, with all the others held.", "warnings": "The optimiser's points go through the program's interface for dynamics, which can warn of a trajectory's energy whenever the search jumps to an unrelated structure. A real change of electronic state at a given structure shows against its single point, and is then listed as a doubt."}, "known_errors": ["Where 17 saddles from the same search were set against experiments, mostly for small molecules on silicon and metals, r²SCAN+rVV10's energy from the gas was off by 0.38 eV on average (70% of their mean size), and too low in 16. Against seven measured activation energies of eliminations from silanes, halodisilanes and germanes in the gas, r²SCAN+rVV10 with zero-point terms was off by 0.18 eV on average (8%), and missed our mark on the changes between like reactions (0.28 eV off, or about 100% of their mean size). On those molecules ωB97M-V (7%) and CCSD(T) (5%) met our marks. The highest step of one atom's removal didn't predict the measured activation energies of eight whole etches of Si and SiO₂, and missed our mark. Three of those, all by halogens or their atoms, had a stage for which no path to a stable product was found, and the other five were off by 0.8 eV on average (about 80%).", "In a random 44 steps with a whole barrier, a harder search from another seed moved that by a mean 0.04 eV (3%), and lowered no highest saddle by over 0.05 eV, but in two it found only a barrier 0.3 or 0.5 eV (5 or 48%) higher. Of eight with a partial or stray path, it lowered one by 1.05 eV (75% of those barriers' mean). Of 11 with no barrier, it gave a saddle in one. ", "Energies are electronic ones, extrapolated to no smearing, with no zero-point, thermal or entropy terms and no spin–orbit coupling. They hold for this slab and coverage, and the slab's size wasn't varied for this case."], "doubts": ["This is the flat monohydride, whereas a wafer that was last cleaned in HF is rougher and richer in H."], "reacting_bonds": {"mechanism_searched": "The reacting Si atom gains OH, and the Si atom from which it parts gains H. The proton goes by way of a second H₂O, which takes it and gives up one of its own.", "site_and_mechanism": "by a relay", "bonds_to_form": ["Si49–O81", "O84–H82", "Si52–H85"], "bonds_to_break": ["O81–H82", "O84–H85", "Si49–Si52"]}, "outcome": "One saddle was found on the path.", "values": [{"quantity": "barrier", "definition": "The energy of the saddle less that of the adsorbed complex. The path itself starts 0.09 eV above the latter, and no barrier between those two was calculated.", "eV": {"r²SCAN+rVV10": 1.25, "CCSD(T) on a cluster": 1.52, "HSE06-D3(BJ)": 1.23, "rev-vdW-DF2": 1.16, "RPBE": 1.27, "ωB97M-V": 1.41}, "agreement": "The slab's 4 methods with dispersion span 0.25 eV, or 20% of r²SCAN+rVV10's value.", "zero_point_term_to_add_eV": {"r²SCAN+rVV10": -0.02}}, {"quantity": "saddle's energy from the gas", "definition": "The energy of the saddle less that of the reactants apart. It's negative where the saddle lies below the gas's level.", "eV": {"r²SCAN+rVV10": 0.59, "CCSD(T) on a cluster": 0.87, "HSE06-D3(BJ)": 0.64, "rev-vdW-DF2": 0.6, "RPBE": 1.41, "ωB97M-V": 0.73}, "agreement": "The slab's 4 methods with dispersion agree on the sign, and span 0.14 eV, or 24% of r²SCAN+rVV10's value. RPBE, without dispersion, has the same sign as r²SCAN+rVV10.", "zero_point_term_to_add_eV": {"r²SCAN+rVV10": 0.12}}, {"quantity": "reverse barrier", "definition": "The energy of the saddle less that of the path's end.", "eV": {"r²SCAN+rVV10": 1.69, "CCSD(T) on a cluster": 1.97, "HSE06-D3(BJ)": 1.6, "rev-vdW-DF2": 1.58, "RPBE": 1.62, "ωB97M-V": 1.9}, "agreement": "The slab's 4 methods with dispersion span 0.32 eV, or 19% of r²SCAN+rVV10's value.", "zero_point_term_to_add_eV": {"r²SCAN+rVV10": 0.03}}, {"quantity": "largest rise", "definition": "Each method's own largest rise from one state to a later one, between the reactants and the products, among the states that it calculated. In r²SCAN+rVV10 it's from the adsorbed complex to the saddle.", "eV": {"r²SCAN+rVV10": 1.25, "CCSD(T) on a cluster": 1.52, "HSE06-D3(BJ)": 1.23, "rev-vdW-DF2": 1.16, "RPBE": 1.41, "ωB97M-V": 1.41}, "agreement": "The slab's 4 methods with dispersion span 0.25 eV, or 20% of r²SCAN+rVV10's value.", "zero_point_term_to_add_eV": {"r²SCAN+rVV10": -0.02}}, {"quantity": "adsorption energy", "definition": "The energy of the adsorbed complex less that of the reactants apart. It's negative where the gas binds, before it reacts. Only places near the reacting sites were searched.", "eV": {"r²SCAN+rVV10": -0.66, "CCSD(T) on a cluster": -0.65, "HSE06-D3(BJ)": -0.59, "rev-vdW-DF2": -0.56, "RPBE": 0.13, "ωB97M-V": -0.68}, "agreement": "The slab's 4 methods with dispersion agree on the sign, and span 0.12 eV, or 18% of r²SCAN+rVV10's value. RPBE, without dispersion, has the opposite sign to r²SCAN+rVV10.", "zero_point_term_to_add_eV": {"r²SCAN+rVV10": 0.14}}, {"quantity": "reaction energy", "definition": "The energy of the products apart less that of the reactants apart. It's negative where the step releases energy. The surface after was relaxed from this path's end, and may not be in its lowest form.", "eV": {"r²SCAN+rVV10": -0.79, "CCSD(T) on a cluster": -0.79, "HSE06-D3(BJ)": -0.67, "rev-vdW-DF2": -0.71, "RPBE": -0.24, "ωB97M-V": -0.85}, "agreement": "The slab's 4 methods with dispersion agree on the sign, and span 0.18 eV, or 23% of r²SCAN+rVV10's value. RPBE, without dispersion, has the same sign as r²SCAN+rVV10.", "zero_point_term_to_add_eV": {"r²SCAN+rVV10": 0.0}}, {"quantity": "reaction energy to the lowest product found", "definition": "The same equation's energy, to the lowest product of a separate search over sites and conformers, which a learned potential proposed and DFT relaxed. No path to that product was calculated. This case's series take this value. Its route or site: by a relay. In it Si49 is bonded to H73, O81, Si48 and Si41; Si52 is bonded to H76, H85, Si44 and Si43; O81 is bonded to H83 and Si49; H85 is bonded to Si52.", "eV": {"r²SCAN+rVV10": -0.84, "CCSD(T) on a cluster": -0.82, "HSE06-D3(BJ)": -0.72, "rev-vdW-DF2": -0.77, "RPBE": -0.3, "ωB97M-V": -0.87}, "agreement": "The slab's 4 methods with dispersion agree on the sign, and span 0.15 eV, or 18% of r²SCAN+rVV10's value. RPBE, without dispersion, has the same sign as r²SCAN+rVV10."}, {"quantity": "reaction energy before anything leaves", "definition": "The energy of the path's end less that of the reactants apart.", "eV": {"r²SCAN+rVV10": -1.11, "CCSD(T) on a cluster": -1.09, "HSE06-D3(BJ)": -0.96, "rev-vdW-DF2": -0.98, "RPBE": -0.21, "ωB97M-V": -1.17}, "agreement": "The slab's 4 methods with dispersion agree on the sign, and span 0.21 eV, or 19% of r²SCAN+rVV10's value. RPBE, without dispersion, has the same sign as r²SCAN+rVV10.", "zero_point_term_to_add_eV": {"r²SCAN+rVV10": 0.09}}, {"quantity": "desorption energy of what leaves", "definition": "The energy of the products apart less that of the path's end. It includes the surface's relaxation afterwards, and no barrier to it was searched for.", "eV": {"r²SCAN+rVV10": 0.32, "CCSD(T) on a cluster": 0.31, "HSE06-D3(BJ)": 0.29, "rev-vdW-DF2": 0.28, "RPBE": -0.02, "ωB97M-V": 0.32}, "agreement": "The slab's 4 methods with dispersion agree on the sign, and span 0.04 eV, or 12% of r²SCAN+rVV10's value.", "zero_point_term_to_add_eV": {"r²SCAN+rVV10": -0.09}}], "rate_constants": {"about": "log₁₀ of rates in s⁻¹ over one saddle at one site, by harmonic transition-state theory. Each takes its method's energies, and r²SCAN+rVV10's quantum vibrations of the atoms that the zero-point terms cover, with those under 50 cm⁻¹ raised to that. The spread is that of the methods with dispersion. It isn't the whole error, since tunnelling, other paths, anharmonic motion and the other atoms' entropy are left out. None is given where a barrier is too low for the theory, or from a molecule that the method binds by under 3kT. They haven't been checked against measurements, and aren't rates of growth or etching.", "tables": [{"of": "From the adsorbed complex over the saddle. The molecule can desorb instead, so this doesn't rank gases by how readily they react.", "rates": [{"celsius": 25, "log10_per_second": {"r²SCAN+rVV10": -9.2, "CCSD(T) on a cluster": -13.9, "HSE06-D3(BJ)": -8.9, "rev-vdW-DF2": -7.7, "RPBE": null, "ωB97M-V": -11.9}, "spread_in_decades": 6.2}, {"celsius": 250, "log10_per_second": {"r²SCAN+rVV10": -0.8, "CCSD(T) on a cluster": -3.4, "HSE06-D3(BJ)": -0.6, "rev-vdW-DF2": 0.1, "RPBE": null, "ωB97M-V": -2.3}, "spread_in_decades": 3.5}, {"celsius": 600, "log10_per_second": {"r²SCAN+rVV10": 3.6, "CCSD(T) on a cluster": 2.0, "HSE06-D3(BJ)": 3.7, "rev-vdW-DF2": 4.1, "RPBE": null, "ωB97M-V": 2.7}, "spread_in_decades": 2.1}]}, {"of": "Backwards from the path's end over the saddle. The molecule can desorb instead, so this doesn't rank gases by how readily they react.", "rates": [{"celsius": 25, "log10_per_second": {"r²SCAN+rVV10": -17.3, "CCSD(T) on a cluster": -21.9, "HSE06-D3(BJ)": -15.6, "rev-vdW-DF2": -15.4, "RPBE": null, "ωB97M-V": -20.7}, "spread_in_decades": 6.5}, {"celsius": 250, "log10_per_second": {"r²SCAN+rVV10": -5.0, "CCSD(T) on a cluster": -7.6, "HSE06-D3(BJ)": -4.0, "rev-vdW-DF2": -3.9, "RPBE": null, "ωB97M-V": -6.9}, "spread_in_decades": 3.7}, {"celsius": 600, "log10_per_second": {"r²SCAN+rVV10": 1.5, "CCSD(T) on a cluster": null, "HSE06-D3(BJ)": null, "rev-vdW-DF2": null, "RPBE": null, "ωB97M-V": 0.3}}]}]}, "states": {"about": "All of these are r²SCAN+rVV10's, unless a key names another method. An atom's number is its place in the cell, and a bonded neighbour is any atom within about 1.3 times the sum of the covalent radii, which at a saddle can be a mere contact. Energies count from the surface before the step, with any arriving gas far away. An imaginary wavenumber is from DFT's curvature along a direction that the optimiser's model gave, so its size is a lower limit. Stiff vibrations are the harmonic ones above 1300 cm⁻¹, of the atoms around the reacting bonds alone. Bader's charges are left out where their basins were doubtful, and on a slab with covalent bonds between like atoms, where their signs can mislead. Löwdin's are on another scale, and are too positive by the electrons that their orbitals miss, as their mean shows. A slab's gap and edges are those of the whole thin slab at its k-points, surface states and underside included, so they aren't the material's own. Those points omit Γ, so they can overstate even the slab's gap, and serve only to compare states. Where a molecule has no bound empty level, its LUMO is a state of its box. The dipole is the whole cell's, and is positive where its positive end is on top.", "in_order": [{"state": "the surface before the step", "is": "a minimum", "lengths_Å": {"Si49–Si52": 2.41}, "stiff_vibrations_per_cm": [2154, 2161], "bonded_neighbours_Å": {"Si49": "H73 1.49, Si41 2.36, Si48 2.36, Si52 2.41", "Si52": "H76 1.49, Si43 2.36, Si44 2.36, Si49 2.41"}, "loewdin_charges_e": {"Si49": 0.15, "Si52": 0.15, "mean of all atoms": 0.04}, "gap_eV": {"r²SCAN+rVV10": 1.69, "HSE06-D3(BJ)": 2.12}, "band_edges_from_the_vacuum_eV": {"r²SCAN+rVV10": {"highest_filled": -5.24, "lowest_empty": -3.56}, "HSE06-D3(BJ)": {"highest_filled": -5.49, "lowest_empty": -3.37}}, "dipole_e_Å": 0.04}, {"state": "the first arriving gas", "is": "a molecule of H₂O", "lengths_Å": {"O81–H82": 0.96}, "stiff_vibrations_per_cm": [1642, 3811, 3913], "bonded_neighbours_Å": {"O81": "H82 0.96, H83 0.96", "H82": "O81 0.96"}, "loewdin_charges_e": {"O81": -0.73, "H82": 0.43, "mean of all atoms": 0.04}, "homo_lumo_gap_eV": {"r²SCAN+rVV10": 7.22, "HSE06-D3(BJ)": 7.97}}, {"state": "the second arriving gas", "is": "a molecule of H₂O", "lengths_Å": {"O84–H85": 0.96}, "stiff_vibrations_per_cm": [1642, 3811, 3913], "bonded_neighbours_Å": {"O84": "H85 0.96, H86 0.96", "H85": "O84 0.96"}, "loewdin_charges_e": {"O84": -0.73, "H85": 0.43, "mean of all atoms": 0.04}, "homo_lumo_gap_eV": {"r²SCAN+rVV10": 7.22, "HSE06-D3(BJ)": 7.97}}, {"state": "the adsorbed complex", "is": "a minimum off the path, the lowest that was found with the gas whole, which may lie at another site", "energy_eV": -0.66, "lengths_Å": {"O84–H82": 3.67, "O81–H82": 0.96, "O84–H85": 0.97, "O84–Si41": 3.24, "O84–Si49": 3.32}, "stiff_vibrations_per_cm": [1625, 1644, 2153, 2185, 3663, 3750, 3844, 3847], "bonded_neighbours_Å": {"Si41": "Si50 2.35, Si49 2.35, Si37 2.36, Si34 2.38", "Si49": "H73 1.49, Si41 2.35, Si48 2.36, Si52 2.40", "O81": "H83 0.96, H82 0.96", "H82": "O81 0.96", "O84": "H86 0.96, H85 0.97", "H85": "O84 0.97"}, "loewdin_charges_e": {"Si41": 0.06, "Si49": 0.16, "O81": -0.7, "H82": 0.42, "O84": -0.72, "H85": 0.41, "mean of all atoms": 0.04}, "gap_eV": {"r²SCAN+rVV10": 1.68, "HSE06-D3(BJ)": 2.11}, "dipole_e_Å": 0.15}, {"state": "the path's start", "is": "a minimum", "energy_eV": -0.57, "lengths_Å": {"Si49–O81": 3.39, "O84–H82": 1.89, "Si52–H85": 3.65, "O81–H82": 0.97, "O84–H85": 0.96, "Si49–Si52": 2.41}}, {"state": "the saddle", "is": "a saddle", "energy_eV": 0.59, "lengths_Å": {"Si49–O81": 1.8, "O84–H82": 1.34, "Si52–H85": 2.33, "O81–H82": 1.1, "O84–H85": 0.99, "Si49–Si52": 3.52}, "angles_deg": {"H82–O81–Si49": 123, "Si52–Si49–O81": 75, "O81–H82–O84": 176, "H85–O84–H82": 94, "O84–H85–Si52": 152, "Si49–Si52–H85": 75}, "imaginary_wavenumber_per_cm": 171, "bonded_neighbours_Å": {"Si49": "H73 1.51, O81 1.80, Si48 2.33, Si41 2.33", "Si52": "H76 1.52, Si44 2.34, Si43 2.34", "O81": "H83 0.97, H82 1.10, Si49 1.80", "H82": "O81 1.10", "O84": "H86 0.97, H85 0.99", "H85": "O84 0.99"}, "loewdin_charges_e": {"Si49": 0.56, "Si52": -0.27, "O81": -0.62, "H82": 0.39, "O84": -0.6, "H85": 0.39, "mean of all atoms": 0.04}, "gap_eV": {"r²SCAN+rVV10": 1.54, "HSE06-D3(BJ)": 1.93}, "dipole_e_Å": 0.46}, {"state": "the path's end", "is": "a minimum", "energy_eV": -1.11, "lengths_Å": {"Si49–O81": 1.67, "O84–H82": 0.97, "Si52–H85": 1.48, "O81–H82": 1.83, "O84–H85": 2.59, "Si49–Si52": 4.24}, "stiff_vibrations_per_cm": [1644, 2139, 2166, 2251, 3617, 3828, 3859], "bonded_neighbours_Å": {"Si49": "H73 1.50, O81 1.67, Si41 2.35, Si48 2.35", "Si52": "H85 1.48, H76 1.49, Si44 2.34, Si43 2.35", "O81": "H83 0.96, Si49 1.67", "H82": "O84 0.97", "O84": "H86 0.96, H82 0.97", "H85": "Si52 1.48"}, "loewdin_charges_e": {"Si49": 0.71, "Si52": 0.28, "O81": -0.74, "H82": 0.4, "O84": -0.73, "H85": -0.06, "mean of all atoms": 0.04}, "gap_eV": {"r²SCAN+rVV10": 1.71, "HSE06-D3(BJ)": 2.15}, "dipole_e_Å": 0.16}, {"state": "the surface after the step", "is": "a minimum", "lengths_Å": {"Si49–O81": 1.65, "Si52–H85": 1.48, "Si49–Si52": 4.24}, "stiff_vibrations_per_cm": [2127, 2163, 2226, 3849], "bonded_neighbours_Å": {"Si49": "H73 1.50, O81 1.65, Si48 2.35, Si41 2.36", "Si52": "H85 1.48, H76 1.49, Si44 2.35, Si43 2.35", "O81": "H83 0.96, Si49 1.65", "H85": "Si52 1.48"}, "loewdin_charges_e": {"Si49": 0.74, "Si52": 0.27, "O81": -0.75, "H85": -0.04, "mean of all atoms": 0.04}, "gap_eV": {"r²SCAN+rVV10": 1.72, "HSE06-D3(BJ)": 2.15}, "band_edges_from_the_vacuum_eV": {"r²SCAN+rVV10": {"highest_filled": -5.11, "lowest_empty": -3.39}, "HSE06-D3(BJ)": {"highest_filled": -5.36, "lowest_empty": -3.21}}, "dipole_e_Å": 0.12}, {"state": "the leaving gas", "is": "a molecule of H₂O", "lengths_Å": {"O84–H82": 0.96}, "stiff_vibrations_per_cm": [1643, 3810, 3913], "bonded_neighbours_Å": {"H82": "O84 0.96", "O84": "H86 0.96, H82 0.96"}, "loewdin_charges_e": {"H82": 0.43, "O84": -0.73, "mean of all atoms": 0.04}, "homo_lumo_gap_eV": {"r²SCAN+rVV10": 7.22, "HSE06-D3(BJ)": 7.97}}]}, "structures": {"about": "Positions in Å of the reacting groups and the atoms that hold them, with the vacuum along +z. The minima and saddles are r²SCAN+rVV10's. The slab is periodic in its plane, so two bonded atoms may be printed a cell apart.", "the path's start": "Si41 4.15 6.71 13.72; Si43 4.01 1.43 13.76; Si44 6.72 4.16 13.70; Si48 1.45 4.00 13.76; Si49 3.24 4.93 14.97; Si52 4.95 3.24 14.95; H73 2.87 5.36 16.35; H76 5.42 2.90 16.32; O81 2.99 2.57 17.39; H82 3.63 1.85 17.57; H83 2.25 2.39 17.97; O84 4.88 0.44 17.70; H85 5.77 0.66 17.40; H86 4.62 -0.31 17.16", "the saddle": "Si41 4.17 6.75 13.72; Si43 4.08 1.46 13.75; Si44 6.70 4.10 13.77; Si48 1.40 3.99 13.70; Si49 2.58 5.57 14.95; Si52 5.07 3.09 15.11; H73 1.55 6.63 15.25; H76 5.90 2.23 16.06; O81 2.81 5.25 16.70; H82 2.86 4.23 17.12; H83 2.21 5.81 17.23; O84 3.03 3.01 17.63; H85 3.82 2.80 17.05; H86 2.34 2.41 17.32", "the path's end": "Si41 4.13 6.76 13.71; Si43 4.03 1.39 13.77; Si44 6.77 4.12 13.71; Si48 1.39 4.01 13.77; Si49 2.52 5.66 15.02; Si52 5.52 2.67 15.06; H73 1.48 6.71 15.27; H76 6.48 1.72 15.71; O81 3.04 5.13 16.51; H82 2.86 3.43 17.18; H83 3.69 5.68 16.95; O84 2.82 2.48 17.39; H85 4.87 3.45 16.14; H86 2.02 2.38 17.91"}, "run_times": ["search for the step's paths with the learned potential PET-MAD and D3(BJ) (86 atoms): 2,437 s on 16 vCPUs (AMD EPYC).", "starts for a second search with the learned potential PET-MAD and D3(BJ) (86 atoms): 306 s on 8 vCPUs (AMD EPYC).", "searches for saddles and their ends with a learned potential, and not DFT (86 atoms): 48 s on one shared H100.", "single points on a second search's paths with the learned potential PET-MAD and D3(BJ) (86 atoms): 36 s on 4 vCPUs (AMD EPYC).", "r²SCAN+rVV10 relaxation, with the learned potential PET-MAD choosing the steps, 11 runs (80 to 86 atoms): 29 to 117 s each on 16 vCPUs (AMD EPYC, Intel Xeon).", "r²SCAN+rVV10 single point, with a search for lower electronic states, 14 runs (80 to 86 atoms): 50 to 189 s each on 16 vCPUs (AMD EPYC, Intel Xeon).", "r²SCAN+rVV10 relaxation of a molecule in the DFT code, with the learned potential PET-MAD choosing the steps, 2 runs (3 atoms): 9 to 30 s each on 8 vCPUs (AMD EPYC).", "r²SCAN+rVV10 single point of a molecule in the DFT code, with a search for lower electronic states, 2 runs (3 atoms): 13 to 27 s each on 8 vCPUs (AMD EPYC).", "r²SCAN+rVV10 search for saddles and their ends in the DFT code, with the learned potential PET-MAD choosing the steps (86 atoms): 760 s on 16 vCPUs (AMD EPYC).", "search for the lowest product with the learned potential PET-MAD and D3(BJ), 2 runs (83 to 86 atoms): 220 to 236 s each on 16 vCPUs (AMD EPYC).", "first guesses at the step's saddles with the learned potential PET-MAD and D3(BJ) (83 atoms): 282 s on 16 vCPUs (AMD EPYC).", "relaxations with a learned potential, and not DFT (83 atoms): 44 s on one shared H100.", "checks of the proposed structures with the learned potential PET-MAD and D3(BJ) (83 atoms): 16 s on 8 vCPUs (AMD EPYC).", "rev-vdW-DF2 single point, with a search for lower electronic states, 2 runs (80 to 83 atoms): 31 to 33 s each on 16 vCPUs (AMD EPYC).", "RPBE single point, with a search for lower electronic states, 2 runs (80 to 83 atoms): 22 to 46 s each on 16 vCPUs (AMD EPYC).", "HSE06-D3(BJ) single point, with a search for lower electronic states, 2 runs (80 to 83 atoms): 14 to 15 s each on one H200.", "ωB97M-V single point, with a search for lower electronic states, 2 runs (80 to 83 atoms): 34 to 39 s each on one H200.", "rev-vdW-DF2 single point of a molecule in the DFT code, with a search for lower electronic states, 2 runs (3 atoms): 9 to 18 s each on 8 vCPUs (AMD EPYC, Intel Xeon).", "RPBE single point of a molecule in the DFT code, with a search for lower electronic states, 2 runs (3 atoms): 6 to 11 s each on 8 vCPUs (AMD EPYC, Intel Xeon).", "HSE06-D3(BJ) single point of a molecule in the DFT code, with a search for lower electronic states, 2 runs (3 atoms): 11 to 18 s each on 8 vCPUs (AMD EPYC, Intel Xeon).", "ωB97M-V single point of a molecule in the DFT code, with a search for lower electronic states, 2 runs (3 atoms): 30 to 64 s each on 8 vCPUs (AMD EPYC).", "rev-vdW-DF2 single points on 4 structures in the DFT code, with a search for lower electronic states (86 atoms): 130 s on 16 vCPUs (AMD EPYC).", "RPBE single points on 4 structures in the DFT code, with a search for lower electronic states (86 atoms): 97 s on 16 vCPUs (AMD EPYC).", "HSE06-D3(BJ) single points on 4 structures in the DFT code, with a search for lower electronic states (86 atoms): 70 s on one H100.", "ωB97M-V single points on 4 structures in the DFT code, with a search for lower electronic states (86 atoms): 139 s on one H100.", "r²SCAN+rVV10 force constants by finite differences in the DFT code, 5 runs (80 to 86 atoms): 255 to 643 s each on 16 vCPUs (AMD EPYC).", "r²SCAN+rVV10 force constants by finite differences in the DFT code, 2 runs (3 atoms): 32 to 63 s each on 8 vCPUs (AMD EPYC, Intel Xeon).", "single points of a molecule or a capped cluster in HSE06-D3(BJ), ωB97M-V, r²SCAN+rVV10, in a triple-zeta basis, in the DFT code, 8 runs (3 to 29 atoms): 2 to 71 s each on 8 vCPUs (AMD EPYC).", "CCSD(T) of a molecule or a capped cluster in a triple-zeta basis, with MP2 in a quadruple-zeta one, in the DFT code, 6 runs (23 to 29 atoms): 93 to 525 s each on 32 vCPUs (AMD EPYC, Intel Xeon).", "CCSD(T) of a molecule or a capped cluster in a triple-zeta basis, with MP2 in a quadruple-zeta one, in the DFT code, 2 runs (3 atoms): 3 to 7 s each on 8 vCPUs (AMD EPYC)."]}